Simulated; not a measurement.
{"material": "amorphous SiO₂/largely crystalline HfO₂ with an oxide layer of 75% V and 25% Sc", "family": "dipole layers between amorphous silica and largely crystalline hafnia", "design": {"dopant": "V", "codopant": "Sc", "share": 25}, "added_cations_1e14_per_cm2": {"Sc": 1.81, "V": 5.44}, "method": "Learned potentials made this structure. NEP89 quenched the two films, and PET-MAD relaxed them, and then, with every mass set to 25 u, melted the middle of the stack at 5000 K, held it at 3200 K for 4.5 ps, cooled it to 1400 K in 9 ps and then to 100 K, and relaxed it. r²SCAN at 500 eV (PAW, Γ point, dipole correction) then relaxed it for up to 12 steps, towards 0.12 eV/Å. Atoms tagged 0 stayed where the potentials put them, and those tagged 2 moved as one body. The undoped stacks' and crystalline oxides' values were calculated beforehand in the DFT code, with the same PAW files. A threshold shift is the vacuum step of a blank, which is the same stack with a layer of HfO₂, less this stack's.", "check_against_measurements": "This method missed its check: for six elements, differences between mean shifts were 0.32 V off, where 0.25 was allowed and predicting no change gives 0.44. That supports a large change's direction, and not its size. The other quantities are unchecked. Measured with Sc alone, in other stacks: −0.05 V for a whole film of its oxide, with fixed charge taken out (Adachi et al., ECS Transactions 11(4), 157, 2007). No measured shift was compared for V.", "limits": "There is no silicon channel, gate metal or fixed charge, and the layer was put at the interface by hand. The potentials have no explicit long-range electrostatics. PET-MAD's energies favour large dipoles more than r²SCAN's do, so it probably exaggerates differences between layers. The slab's free faces can set its gap. The melt's height is fixed by an assumed volume for each oxide, which the added thickness mostly repeats.", "note": "This is one small glass. Its step scatters from glass to glass by 0.6 to 1.2 V, depending on the layer, so only the mean of many is a prediction. A state's shares are as the DFT code divides it among the atoms, and another division would give other shares.", "zero_of_the_shifts": "The blank only adds HfO₂ to HfO₂, which should shift nothing, yet its vacuum step lies 0.26 ± 0.05 V from that of the stack with no layer, for an unknown cause. So the zero of these shifts is unsure by about that much, and those from the blank were mostly more negative than the measured ones. This layer's mean shift is negative from the blank and positive from the stack with no layer, so the calculation doesn't show which way it moves a threshold.", "threshold_shift_of_all_cells_V": {"mean": -0.127, "standard_error": 0.072, "cells": 121, "mean_from_the_stack_with_no_layer": 0.141}, "r2SCAN": {"vacuum_step_hafnia_less_silica_eV": -2.725, "slab_gap_eV": 0.786, "highest_filled_state_shares": {"O": 0.96, "Si": 0.03, "Hf": 0.0, "Sc": 0.01, "V": 0.0}, "lowest_empty_state_shares": {"O": 0.19, "Si": 0.0, "Hf": 0.02, "Sc": 0.0, "V": 0.79}, "threshold_shift_V": 1.108, "largest_force_left_eV_per_angstrom": 0.091, "dopants": {"Sc": {"effective_coordination_number": 3.41, "oxygen_bond_angstrom": 2.003, "share_of_its_oxygens_on_Si": 0.5, "share_of_its_oxygens_on_Hf": 0.5}, "V": {"effective_coordination_number": 3.88, "oxygen_bond_angstrom": 1.725, "share_of_its_oxygens_on_Si": 0.22, "share_of_its_oxygens_on_Hf": 0.57}}, "Si_O_Si_bridges": 43, "oxygens_on_one_Si": 10, "O_O_bonds": 0}, "structure_from_the_learned_potentials": {"cell_angstrom": [10.5, 10.5, 30.0], "elements": "O O O O Si O Si O O O O O Si O O Si Si Si O Si Si O O O Si O Si O O Si O O O Si O O O O O Si Si O O Si O O O O O Si Si O O O O O O Si Si O Si O O O Si Si O O Si O O Si O O Hf Hf O O O O O O O O O Hf Hf O Hf O Hf Hf Hf Hf O O Hf O Hf O O O O O O O O Hf Hf O Hf Hf Hf O O O Hf O O O O O O Hf O Hf O O O O O O Hf Hf O O O Hf O O O O Hf Hf O Sc Sc V O O O V O V V O O V O O V O O O O O O O O O", "tags": "10110000110111101011100100001110110111110001000101110100000011100101001011211212112221121211122221221211121222221122222121121111121221211112221211111111111111111111111111", "positions_angstrom": [[4.133, 7.711, 10.546], [8.443, 6.073, 7.973], [4.626, 7.438, 13.058], [4.982, 9.805, 12.071], [9.724, 2.888, 8.454], [2.887, 0.908, 8.159], [4.263, 3.494, 7.126], [10.034, 6.24, 5.963], [0.941, 9.314, 10.153], [7.768, 2.885, 17.14], [4.219, 4.968, 6.46], [9.772, 6.671, 10.472], [3.438, 1.823, 9.363], [5.407, 5.531, 9.688], [0.923, 5.914, 12.26], [7.697, 0.242, 5.984], [2.048, 1.851, 11.928], [8.454, 5.959, 6.34], [7.837, 5.158, 10.431], [2.162, 4.908, 12.184], [5.376, 7.506, 14.482], [3.634, 6.554, 8.321], [2.22, 6.694, 6.157], [6.536, 3.068, 9.612], [1.938, 1.7, 7.072], [7.77, 4.581, 5.749], [6.352, 8.117, 6.243], [4.83, 7.526, 6.099], [5.793, 4.233, 11.867], [4.841, 0.883, 11.801], [7.531, 4.503, 13.818], [3.028, 2.708, 6.37], [8.925, 8.777, 9.097], [9.035, 5.608, 9.446], [8.655, 2.882, 7.267], [9.186, 1.924, 9.642], [1.895, 7.143, 15.456], [2.977, 5.187, 13.568], [2.186, 2.026, 10.339], [6.386, 4.458, 10.35], [7.491, 9.409, 8.627], [9.236, 10.458, 5.54], [0.541, 7.594, 8.058], [1.11, 9.477, 11.758], [6.641, 9.567, 5.511], [3.904, 3.24, 8.719], [10.012, 4.357, 9.089], [6.877, 10.077, 9.93], [6.643, 8.289, 7.826], [3.985, 6.246, 9.869], [8.064, 5.943, 14.349], [2.546, 8.918, 12.238], [7.672, 0.173, 7.618], [10.496, 8.447, 12.35], [0.144, 10.117, 7.825], [0.609, 8.67, 5.656], [5.844, 3.1, 6.955], [0.024, 8.908, 8.906], [0.727, 7.261, 6.457], [7.322, 1.73, 5.432], [10.152, 6.871, 12.061], [1.63, 3.358, 12.374], [3.012, 5.304, 10.83], [1.306, 0.767, 5.9], [0.179, 10.134, 6.195], [4.073, 8.477, 11.956], [0.671, 2.4, 7.873], [9.112, 6.46, 13.229], [3.73, 6.478, 6.724], [7.495, 7.1, 5.698], [4.618, 1.109, 10.197], [7.357, 3.101, 6.338], [4.433, 3.621, 18.997], [2.23, 2.247, 20.576], [7.443, 7.162, 24.14], [8.986, 2.04, 18.566], [3.355, 9.026, 17.409], [8.591, 1.912, 24.568], [5.224, 9.012, 15.047], [8.917, 3.664, 22.755], [7.454, 2.152, 19.968], [0.944, 9.999, 18.391], [3.341, 5.409, 24.566], [0.943, 3.66, 22.562], [0.904, 8.912, 24.521], [0.918, 0.335, 20.423], [8.242, 8.776, 18.216], [8.592, 8.91, 24.568], [6.402, 3.812, 20.403], [6.192, 3.664, 22.556], [3.823, 8.665, 19.47], [0.682, 3.629, 20.384], [0.706, 7.178, 20.327], [7.443, 3.662, 24.142], [3.347, 8.916, 24.564], [6.15, 8.914, 24.509], [4.783, 8.914, 23.035], [5.134, 1.865, 20.92], [10.034, 8.913, 23.046], [3.346, 1.913, 24.564], [4.187, 6.643, 18.619], [3.662, 3.662, 22.747], [0.567, 1.872, 18.785], [2.181, 4.981, 19.744], [10.465, 9.015, 20.817], [3.667, 7.163, 22.755], [4.637, 6.452, 15.494], [4.782, 1.914, 23.035], [7.446, 0.161, 24.141], [0.902, 1.914, 24.523], [10.034, 1.913, 23.047], [2.196, 3.661, 24.145], [6.629, 0.117, 20.404], [7.559, 8.803, 20.229], [8.915, 7.166, 22.75], [6.146, 5.413, 24.512], [2.196, 7.162, 24.146], [6.193, 7.161, 22.554], [0.945, 7.165, 22.561], [2.555, 7.694, 20.488], [3.666, 0.165, 22.748], [5.101, 3.407, 14.252], [9.703, 8.757, 16.617], [2.201, 0.162, 24.147], [5.239, 0.164, 18.88], [1.364, 8.373, 16.88], [6.399, 8.581, 17.636], [7.604, 5.221, 21.049], [2.7, 4.688, 16.309], [0.898, 5.417, 24.513], [6.65, 4.951, 18.688], [8.588, 5.415, 24.565], [4.78, 5.412, 23.037], [5.119, 9.822, 16.794], [6.15, 1.915, 24.508], [5.161, 8.929, 20.887], [8.584, 6.898, 18.804], [8.348, 5.187, 17.812], [4.89, 5.42, 20.86], [8.919, 0.162, 22.756], [0.945, 0.161, 22.566], [6.194, 0.162, 22.555], [3.773, 1.675, 19.456], [10.03, 5.416, 23.041], [9.495, 10.359, 14.172], [7.388, 1.45, 10.216], [6.868, 6.897, 20.566], [1.227, 0.887, 17.365], [10.407, 5.425, 20.958], [7.41, 2.033, 14.457], [0.862, 7.233, 18.343], [9.649, 10.359, 15.723], [1.105, 10.303, 15.896], [7.094, 1.672, 16.013], [6.321, 3.322, 13.27], [8.469, 0.14, 18.983], [8.552, 5.728, 15.897], [3.015, 5.796, 15.21], [1.056, 0.565, 12.208], [6.24, 1.655, 12.168], [3.844, 5.22, 19.434], [2.818, 1.429, 17.525], [10.093, 1.907, 20.935], [3.524, 1.485, 12.549], [9.634, 3.986, 18.852], [6.917, 7.087, 14.375], [7.839, 0.103, 16.345], [10.022, 1.457, 16.66], [2.851, 10.383, 20.024], [5.462, 1.282, 16.276]]}, "structure_after_r2SCAN": {"cell_angstrom": [10.5, 10.5, 30.0], "elements": "O O O O Si O Si O O O O O Si O O Si Si Si O Si Si O O O Si O Si O O Si O O O Si O O O O O Si Si O O Si O O O O O Si Si O O O O O O Si Si O Si O O O Si Si O O Si O O Si O O Hf Hf O O O O O O O O O Hf Hf O Hf O Hf Hf Hf Hf O O Hf O Hf O O O O O O O O Hf Hf O Hf Hf Hf O O O Hf O O O O O O Hf O Hf O O O O O O Hf Hf O O O Hf O O O O Hf Hf O Sc Sc V O O O V O V V O O V O O V O O O O O O O O O", "tags": "10110000110111101011100100001110110111110001000101110100000011100101001011211212112221121211122221221211121222221122222121121111121221211112221211111111111111111111111111", "positions_angstrom": [[4.092, 7.708, 10.542], [8.443, 6.073, 7.973], [4.633, 7.414, 13.037], [4.981, 9.793, 12.066], [9.724, 2.888, 8.454], [2.887, 0.908, 8.159], [4.263, 3.494, 7.126], [10.034, 6.24, 5.963], [0.96, 9.295, 10.151], [7.972, 2.831, 17.07], [4.219, 4.968, 6.46], [9.826, 6.647, 10.462], [3.444, 1.822, 9.35], [5.429, 5.559, 9.716], [1.026, 5.94, 12.273], [7.697, 0.242, 5.984], [2.05, 1.839, 11.909], [8.454, 5.959, 6.34], [7.852, 5.188, 10.445], [2.207, 4.874, 12.151], [5.47, 7.438, 14.409], [3.634, 6.554, 8.321], [2.22, 6.694, 6.157], [6.543, 3.089, 9.643], [1.938, 1.7, 7.072], [7.77, 4.581, 5.749], [6.352, 8.117, 6.243], [4.83, 7.526, 6.099], [5.807, 4.238, 11.892], [4.84, 0.868, 11.781], [7.613, 4.423, 13.785], [3.028, 2.708, 6.37], [8.926, 8.782, 9.119], [9.046, 5.61, 9.435], [8.655, 2.882, 7.267], [9.199, 1.923, 9.646], [2.037, 7.022, 15.403], [3.082, 5.079, 13.523], [2.194, 2.02, 10.329], [6.407, 4.482, 10.369], [7.491, 9.409, 8.627], [9.236, 10.458, 5.54], [0.541, 7.594, 8.058], [1.122, 9.462, 11.751], [6.641, 9.567, 5.511], [3.904, 3.24, 8.719], [10.012, 4.357, 9.089], [6.875, 10.069, 9.938], [6.643, 8.289, 7.826], [3.989, 6.243, 9.856], [8.146, 5.864, 14.284], [2.551, 8.916, 12.268], [7.672, 0.173, 7.618], [10.517, 8.426, 12.344], [0.144, 10.117, 7.825], [0.609, 8.67, 5.656], [5.844, 3.1, 6.955], [0.024, 8.908, 8.906], [0.727, 7.261, 6.457], [7.322, 1.73, 5.432], [10.222, 6.845, 12.036], [1.626, 3.346, 12.356], [3.038, 5.26, 10.796], [1.306, 0.767, 5.9], [0.179, 10.134, 6.195], [4.069, 8.469, 11.949], [0.671, 2.4, 7.873], [9.219, 6.379, 13.208], [3.73, 6.478, 6.724], [7.495, 7.1, 5.698], [4.625, 1.105, 10.185], [7.357, 3.101, 6.338], [4.67, 3.57, 18.906], [2.446, 2.21, 20.458], [7.678, 7.12, 24.06], [9.193, 1.98, 18.492], [3.536, 8.958, 17.343], [8.826, 1.87, 24.488], [5.376, 8.942, 14.995], [9.152, 3.621, 22.675], [7.673, 2.099, 19.896], [1.148, 9.953, 18.308], [3.576, 5.366, 24.486], [1.178, 3.617, 22.482], [1.139, 8.869, 24.441], [1.139, 0.288, 20.338], [8.433, 8.716, 18.142], [8.827, 8.868, 24.488], [6.617, 3.75, 20.338], [6.427, 3.622, 22.476], [4.031, 8.631, 19.39], [0.906, 3.587, 20.29], [0.931, 7.135, 20.254], [7.678, 3.62, 24.062], [3.582, 8.873, 24.485], [6.386, 8.871, 24.43], [5.018, 8.872, 22.955], [5.346, 1.822, 20.838], [10.27, 8.87, 22.966], [3.581, 1.87, 24.484], [4.432, 6.604, 18.547], [3.897, 3.62, 22.667], [0.78, 1.818, 18.689], [2.436, 4.968, 19.68], [10.687, 8.967, 20.74], [3.902, 7.121, 22.675], [4.767, 6.373, 15.441], [5.017, 1.872, 22.955], [7.681, 0.119, 24.062], [1.137, 1.872, 24.443], [10.269, 1.871, 22.967], [2.431, 3.619, 24.065], [6.84, 0.066, 20.316], [7.749, 8.743, 20.135], [9.15, 7.123, 22.67], [6.381, 5.371, 24.432], [2.431, 7.12, 24.066], [6.428, 7.119, 22.474], [1.18, 7.123, 22.481], [2.772, 7.669, 20.41], [3.901, 0.123, 22.668], [5.186, 3.326, 14.282], [9.892, 8.708, 16.536], [2.436, 0.12, 24.067], [5.442, 0.12, 18.798], [1.558, 8.301, 16.786], [6.59, 8.547, 17.564], [7.825, 5.162, 20.987], [2.874, 4.583, 16.276], [1.133, 5.374, 24.434], [6.857, 4.916, 18.646], [8.824, 5.373, 24.485], [5.015, 5.37, 22.957], [5.293, 9.775, 16.714], [6.385, 1.873, 24.429], [5.365, 8.903, 20.812], [8.784, 6.839, 18.726], [8.54, 5.116, 17.738], [5.108, 5.373, 20.78], [9.154, 0.12, 22.676], [1.18, 0.119, 22.486], [6.429, 0.119, 22.476], [3.992, 1.634, 19.359], [10.265, 5.373, 22.961], [9.67, 10.333, 14.113], [7.407, 1.44, 10.179], [7.078, 6.819, 20.466], [1.427, 0.827, 17.278], [10.647, 5.378, 20.874], [7.558, 1.993, 14.368], [1.059, 7.197, 18.273], [9.855, 10.31, 15.661], [1.314, 10.241, 15.811], [7.279, 1.634, 15.923], [6.362, 3.27, 13.241], [8.692, 0.078, 18.921], [8.642, 5.683, 15.836], [3.164, 5.681, 15.157], [1.06, 0.553, 12.187], [6.236, 1.64, 12.169], [4.089, 5.174, 19.338], [3.02, 1.358, 17.456], [10.324, 1.87, 20.853], [3.525, 1.473, 12.532], [9.848, 3.925, 18.779], [6.998, 7.008, 14.259], [8.062, 0.088, 16.265], [10.233, 1.4, 16.578], [3.066, 10.348, 19.951], [5.657, 1.226, 16.212]]}, "run_times": ["melt and quench of 2 cells with the learned potential PET-MAD, 64 runs (170 atoms): 3,135 to 6,532 s each on 4 vCPUs (AMD EPYC).", "r²SCAN relaxation, 127 runs (170 atoms): 95 to 1,466 s each on 16 vCPUs (AMD EPYC, Intel Xeon).", "HSE06 single point, 4 runs (170 atoms): 606 to 835 s each on 16 vCPUs (AMD EPYC)."]}